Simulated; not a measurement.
{"title": "Selective deposition: binding and first reactions of RuO₄ [ruthenium tetroxide] on W(110), with half a layer of O in threefold hollows (2×1)", "notation": "A star marks what is bound to the surface.", "series": [{"series": "Selective deposition: RuO₄ [ruthenium tetroxide] on each surface", "what_changes": "the surface"}, {"series": "Selective deposition: each precursor on W(110), with half a layer of O in threefold hollows (2×1)", "what_changes": "the precursor"}], "method": {"slab": "The slab was cut from the bulk crystal, with 4 atomic layers. The lowest 2 are held at the bulk's places. For this record DFT relaxed all but the 32 held atoms of the slab's 72 (W₆₄O₈), in a periodic cell of 10.95 by 10.95 Å at 109° (1.13 nm²) that is 25 Å high.", "dft": "Plane-wave PAW DFT, with a cutoff of 540 eV (around which the plane waves fade out), a 3×3 mesh of k-points centred on Γ, Gaussian smearing of 0.2 eV and a dipole correction. Each gas is one molecule in a box, at the same cutoff. Structures were converged on r²SCAN+rVV10's own forces, to 0.03 eV/Å unless a doubt says otherwise, by our optimiser, in which a learned potential only chooses the next point. Each energy is then a single point with a search for lower electronic states, magnetic ones included. The values in optB88-vdW, rev-vdW-DF2 and RPBE are such single points on r²SCAN+rVV10's structures, and not those methods' own minima or saddles. RPBE has no dispersion term, so can put a state that dispersion binds, as it does a large adsorbed molecule, far too high.", "search_for_poses": "Poses of the whole molecule were proposed by the learned potential PET-MAD-S 1.6.0 and another learned potential, from 208 starts and by brief heating. DFT relaxed 6 of the lowest. The bound state is the lowest that stayed whole, of those and of the reactions' own starts, and a lower one may exist.", "search_for_reactions": "The sorts of reaction were chosen by rule, from the molecule's groups and the face's sites. Each was searched with the potential PET-MAD (PET-MAD-S 1.6, learned from r²SCAN without spin), with D3(BJ) added, from many docked starts at a few sites of each kind and from the lowest poses, by climbing from half-made bonds and by driving them. DFT followed the likeliest paths of the likeliest sorts, going by their tops and by how firmly their products are held. A product is its own path's, and a lower one may lie at another site. A saddle has a negative curvature in DFT, and was followed down on both sides. No barrier was searched for between the gas, the bound state and a path's own start. A lower path, or another reaction altogether, may exist.", "warnings": "The optimiser's points go through the program's interface for dynamics, which can warn of a trajectory's energy whenever the search jumps to an unrelated structure. A real change of electronic state at a given structure shows against its single point, and is then listed as a doubt.", "states": "All of these are r²SCAN+rVV10's, unless a key names another method. An atom's number is its place in the cell, and a bonded neighbour is any atom within about 1.3 times the sum of the covalent radii, which at a saddle can be a mere contact. Energies count from the surface before the step, with any arriving gas far away. An imaginary wavenumber is from DFT's curvature along a direction that the optimiser's model gave, so its size is a lower limit. Atoms' moments are Hirshfeld's. Where a molecule has no bound empty level, its LUMO is a state of its box. A d band's centre is taken from 10 eV below the Fermi level to 5 eV above. The dipole is the whole cell's, and is positive where its positive end is on top. Lists of vibrations hold the other atoms still, and so can give a smaller imaginary one. Positions are those of the molecule and the atoms that hold it, with the vacuum along +z."}, "known_errors": ["This method's transition states missed our check against measurements: r²SCAN+rVV10 put 18 of 19, mostly of small molecules on silicon and metals, lower against the gas than experiments do, and was off by 0.38 eV on average (76% of their mean size, or 3.7 decades in a rate at 250 °C), and rev-vdW-DF2 by 0.30 eV (59%). A second check judged r²SCAN+rVV10's mean errors by pass marks that we fixed beforehand. Its measurements are mostly of small molecules, and its desorptions mostly of weakly bound ones, near 200 K. The 55 free-energy barriers to desorption from metals were 22% off, mostly too high, which passes, but is no better than guessing one value for all (rev-vdW-DF2 was 30% off, mostly too low, and misses). Without Au and Ag r²SCAN+rVV10's error is 32%, which would miss. The 31 on bare oxides and graphite were 18% off, which passes (rev-vdW-DF2 was 29% off, and misses). The 20 prefactors of desorption were 1.5 decades off, mostly too high, which only just passes, but is no better than guessing one value for all. The 16 free-energy barriers to a first reaction on metals were 26% off, mostly too low, which misses (rev-vdW-DF2 was 26% off, mostly too low, and misses). The 14 free-energy barriers to a layer's decomposition on metals were 51% off, mostly too high, which misses, and is no better than guessing one value for all (rev-vdW-DF2 was 50% off, and misses). The worst was four times too high, in a perfect layer that left its fragments no free site, and 3 more layers gave no value. The 10 chances that a precursor reacts at a collision were 4.2 decades off, too high in 8, which misses, and is no better than guessing one value for all (rev-vdW-DF2 was 4.0 decades off, too high in 8, and misses). About half of those references are our estimates from the dose that saturates a face, whereas the calculation is for its best site. The 12 chances that H₂ or CH₄ reacts at a collision with a metal were 1.6 decades off, too high in 12, which passes (rev-vdW-DF2 was 1.0 decades off, too high in 10, and passes). The 43 full layers' densities were 27% off, which misses. On metals the outcome was right for 42 of 43 molecules that react on heating, and 18 of 27 that leave whole, which misses. Another 5 of its slowest cases hadn't ended. No rate was checked for a precursor of Mo, Ru or Hf, on a native oxide, or for any precursor on a layer.", "In r²SCAN+rVV10, 39 bound states moved by 0.02 eV on average (1% of the binding), and by 0.2 eV at most. The tops of 34 fastest reactions moved by 0.11 eV (11% of the barrier): four were lower by 0.1 to 0.5 eV, and three were higher, the worst by 0.8 and 1.2 eV. Once a slower reaction's top fell by 0.5 eV, which made it the fastest. Both searches share their potentials and their rules for sites, so they can miss the same path.", "Outside the rates, energies are electronic ones, extrapolated to no smearing, with no zero-point, thermal or entropy terms and no spin–orbit coupling. They hold for this slab and coverage, and the slab's size wasn't varied for this case.", "The face is one ideal slab, without steps, defects or impurities other than any that its description names, and it carries one such molecule in each cell.", "These are calculated steps on ideal slabs, and no forecast of whether or where a film grows, even where the methods agree. A rule that we built on such steps called 22 of 50 published cases of selective deposition rightly (44%), where always saying “no selectivity” gets 25."], "binding": {"value": {"quantity": "adsorption energy, which is negative where it binds. With its sign turned it's the barrier to desorption, if none lies in the way of adsorption", "eV": {"r²SCAN+rVV10": -7.41, "optB88-vdW": -6.54, "rev-vdW-DF2": -6.49, "RPBE": -4.68}, "agreement": "The slab's 3 methods with dispersion agree on the sign, and span 0.92 eV, or 12% of r²SCAN+rVV10's value. RPBE, without dispersion, has the same sign as r²SCAN+rVV10."}, "relaxed_poses_above_the_lowest_in_r²SCAN+rVV10_eV": "0.00, 0.10 (it reacted), 0.53 (it reacted), 1.58 (it reacted), 2.61 (it reacted), 2.93. These are the relaxations' own energies, before any search for a lower magnetic state.", "held_by": "9 bonds between its O and the face's W and 1 bond between its Ru and the face's W", "shortest_distances_Å": {"its O to the face's W": 2.06, "its Ru to the face's W": 2.8}, "its_most_stretched_bond": "Ru–O, by 25%", "states": {"the surface alone": {"bonded_neighbours_Å": {"W51": "O67 2.04, 10 W at 2.63 to 3.20", "W52": "O68 2.04, 10 W at 2.63 to 3.19"}, "bader_charges_e": {"W51": 0.38, "W52": 0.38}, "work_function_eV": 5.13, "d_band_centres_from_the_fermi_level_eV": {"W51": -0.55, "W52": -0.55}, "dipole_e_Å": 0.0}, "the free molecule": {"bonded_neighbours_Å": {"Ru73": "O77 1.68, O74 1.68, O76 1.68, O75 1.68", "O75": "Ru73 1.68", "O76": "Ru73 1.68"}, "bader_charges_e": {"Ru73": 2.42, "O75": -0.61, "O76": -0.61}, "homo_lumo_gap_eV": {"r²SCAN+rVV10": 3.5}}, "the bound molecule": {"bonded_neighbours_Å": {"W51": "O75 2.06, O67 2.08, 10 W at 2.67 to 3.19", "W52": "O76 2.07, O75 2.13, O77 2.14, 10 W at 2.67 to 3.15, Ru73 2.80", "Ru73": "O74 1.63, O76 2.06, O75 2.08, O77 2.10, W52 2.80", "O75": "W51 2.06, W52 2.13, W63 2.27, Ru73 2.08", "O76": "Ru73 2.06, W52 2.07, W49 2.19, W64 2.21"}, "bader_charges_e": {"W51": 0.71, "W52": 0.74, "Ru73": 1.53, "O75": -1.12, "O76": -1.13, "sum over the atoms from the gas": -2.48}, "work_function_eV": 5.34, "dipole_e_Å": -0.15}}, "vibrations": {"method": "r²SCAN+rVV10, harmonic, with imaginary wavenumbers written as negative", "moving_atoms": "O4Ru", "zero_point_energy_less_the_reactants_eV": 0.0, "wavenumbers_per_cm": [996, 553, 534, 523, 467, 440, 412, 404, 378, 338, 208, 180, 176, 77, 76]}, "positions_Å": "W49 -0.17 15.55 12.71; W51 1.78 10.39 12.69; W52 0.82 12.97 12.61; W53 2.64 15.48 12.68; W56 3.64 12.90 12.75; W63 -0.89 10.34 12.75; W64 -1.87 12.94 12.70; Ru73 0.92 12.96 15.41; O74 1.00 12.90 17.04; O75 0.62 11.41 14.06; O76 -0.37 13.84 14.06; O77 2.24 13.77 14.00"}, "reactions": [{"sort": "scission of its Ru–O bond", "equation": "RuO₄ → RuO₃* + O*", "reacting_bonds": {"where_the_path's_search_began": "with the molecule's Ru brought to a W atom bonded to one O and ten W, and its O to a W atom bonded to two O and ten W", "bonds_to_break": ["Ru73–O77"], "pairs_that_the_search_drew_together": ["Ru73–W52", "O77–W56"]}, "outcome": "One saddle was found on the path.", "values": [{"quantity": "barrier, from the bound molecule to the highest saddle", "eV": {"r²SCAN+rVV10": 0.25, "optB88-vdW": 0.27, "rev-vdW-DF2": 0.28, "RPBE": 0.22}, "agreement": "The slab's 3 methods with dispersion span 0.03 eV, or 12% of r²SCAN+rVV10's value."}, {"quantity": "energy of the highest saddle, from the reactants apart", "eV": {"r²SCAN+rVV10": -7.16, "optB88-vdW": -6.27, "rev-vdW-DF2": -6.21, "RPBE": -4.46}, "agreement": "The slab's 3 methods with dispersion agree on the sign, and span 0.95 eV, or 13% of r²SCAN+rVV10's value. RPBE, without dispersion, has the same sign as r²SCAN+rVV10."}, {"quantity": "reaction energy with all the products on the surface, from the reactants apart", "eV": {"r²SCAN+rVV10": -7.46, "optB88-vdW": -6.48, "rev-vdW-DF2": -6.44, "RPBE": -4.69}, "agreement": "The slab's 3 methods with dispersion agree on the sign, and span 1.02 eV, or 14% of r²SCAN+rVV10's value. RPBE, without dispersion, has the same sign as r²SCAN+rVV10."}], "notes": ["In the potential, 1 of the 34 paths that were found reached the product with no saddle."], "states": [{"state": "the path's start", "is": "a minimum", "energy_eV": -7.41, "lengths_Å": {"Ru73–O77": 2.09, "Ru73–W52": 2.8, "O77–W56": 2.07}, "bonded_neighbours_Å": {"W52": "O76 2.07, O75 2.13, O77 2.14, 10 W at 2.67 to 3.15, Ru73 2.80", "W56": "O67 2.07, O77 2.07, O68 2.07, 10 W at 2.70 to 3.20", "Ru73": "O74 1.63, O76 2.06, O75 2.08, O77 2.09, W52 2.80", "O77": "W56 2.07, W52 2.14, W53 2.19, Ru73 2.09"}, "bader_charges_e": {"W52": 0.74, "W56": 0.99, "Ru73": 1.53, "O77": -1.14, "sum over the atoms from the gas": -2.48}, "work_function_eV": 5.34, "dipole_e_Å": -0.15, "other_bonds_since_the_reactants": "W49–O76, W51–O75, W52–O75, W52–O76, W52–O77, W53–O77, W57–O68, W60–O68 and 2 more formed, and W52–O68 and W53–O68 parted"}, {"state": "the saddle", "is": "a saddle", "energy_eV": -7.16, "lengths_Å": {"Ru73–O77": 2.55, "Ru73–W52": 2.82, "O77–W56": 2.03}, "imaginary_wavenumber_per_cm": 27, "bonded_neighbours_Å": {"W52": "O76 2.06, O77 2.14, O75 2.21, 10 W at 2.69 to 3.17, Ru73 2.82", "W56": "O77 2.03, O68 2.07, O67 2.08, 10 W at 2.69 to 3.18", "Ru73": "O74 1.64, O75 2.06, O76 2.07, W52 2.82", "O77": "W56 2.03, W53 2.06, W52 2.14"}, "bader_charges_e": {"W52": 0.79, "W56": 1.02, "Ru73": 1.38, "O77": -1.13, "sum over the atoms from the gas": -2.68}, "moments_muB": {"cell": 0.57, "W52": -0.03, "W56": 0.01, "Ru73": 0.33, "O77": -0.02}, "work_function_eV": 5.49, "dipole_e_Å": -0.25, "other_bonds_since_the_reactants": "W49–O76, W51–O75, W52–O75, W52–O76, W53–O77, W57–O68, W60–O68, W63–O75 and 1 more formed, and W52–O68 and W53–O68 parted"}, {"state": "the path's end", "is": "a minimum", "energy_eV": -7.46, "lengths_Å": {"Ru73–O77": 2.95, "Ru73–W52": 2.67, "O77–W56": 2.02}, "bonded_neighbours_Å": {"W52": "O76 2.07, O77 2.11, Ru73 2.67, 10 W at 2.68 to 3.26", "W56": "O77 2.02, O68 2.08, O67 2.08, 10 W at 2.70 to 3.20", "Ru73": "O74 1.65, O75 1.93, O76 2.01, W52 2.67", "O77": "W53 2.01, W56 2.02, W52 2.11"}, "bader_charges_e": {"W52": 0.64, "W56": 1.02, "Ru73": 1.32, "O77": -1.11, "sum over the atoms from the gas": -2.57}, "moments_muB": {"cell": 0.97, "W52": -0.02, "W56": 0.0, "Ru73": 0.7, "O77": 0.0}, "work_function_eV": 5.58, "dipole_e_Å": -0.3, "other_bonds_since_the_reactants": "W49–O76, W51–O75, W52–O76, W52–O77, W53–O77, W57–O68, W60–O68, W63–O75 and 1 more formed, and W52–O68 and W53–O68 parted"}], "vibrations_at_its_top": {"method": "r²SCAN+rVV10, harmonic, with imaginary wavenumbers written as negative", "moving_atoms": "O4Ru", "zero_point_energy_less_the_reactants_eV": -0.02, "wavenumbers_per_cm": [952, 551, 544, 511, 460, 439, 390, 365, 352, 318, 162, 143, 85, 61, -17]}, "positions_Å": {"the saddle": "W49 3.48 5.22 12.71; W51 5.42 0.06 12.68; W52 4.50 2.64 12.67; W53 6.31 5.17 12.68; W56 7.30 2.58 12.74; W63 2.74 0.00 12.74; W64 1.78 2.62 12.70; Ru73 4.30 2.43 15.48; O74 4.93 2.61 16.98; O75 4.17 0.95 14.05; O76 3.23 3.49 14.06; O77 5.97 3.56 13.91", "the path's end": "W49 3.49 5.26 12.70; W51 5.38 0.05 12.76; W52 4.54 2.68 12.68; W53 6.33 5.19 12.65; W56 7.31 2.58 12.74; W63 2.74 -0.03 12.76; W64 1.83 2.58 12.72; Ru73 4.01 1.89 15.17; O74 4.97 2.15 16.48; O75 4.10 0.14 14.35; O76 3.23 3.41 14.10; O77 6.01 3.63 13.87"}}], "rates": {"about": "Rates are by transition-state theory, from each named method's energies on r²SCAN+rVV10's structures, with a value for each temperature. The spread is the range of the methods' logarithms. rev-vdW-DF2 and optB88-vdW are close kin, so their agreement shows little. Gases are ideal, with their translation, rigid rotation, symmetry number and spin. Calculated vibrations are r²SCAN+rVV10's harmonic ones, of the whole molecule and of the surface's light atoms that it engages. A small imaginary one counts as real, and any under 50 cm⁻¹ is raised to that. Every site is taken to cover 0.2 nm², to match the calculated one, to ignore its neighbours and to trap each molecule that strikes it while it's empty. Desorption follows from that by detailed balance. “At once” marks a constant over kT/h, about 10¹³ s⁻¹, where this theory fails and no spread is given. A reaction's rate is how fast an unreacted site is converted for good, if that were its only reaction. A product can fall back until its by-product leaves, or until a further step uses it up, which is assumed to take a second. Only the time that a site spends unreacted is counted, so a rate can exceed that step's. The rate includes the wait for a molecule, so it can't exceed the collisions, and methods that all reach that limit may still differ on the barrier. Tunnelling, other conformers and a weakly bound molecule's free gliding are left out, so the spread isn't the whole error. These are single steps on an ideal face, and not rates of growth.", "celsius": [150, 250, 350, 450], "gas_pressure_Pa": 10, "log10_collisions_with_a_site_per_second": [4.3, 4.3, 4.2, 4.2], "the_whole_molecule": {"vibrations": "calculated", "entropy_of_adsorption_J_per_mol_K_at_250_C_and_1_bar": -181, "desorption": {"log10_prefactor_per_second_at_250_C": 17.5, "arrhenius_activation_energy_eV_at_250_C": {"r²SCAN+rVV10": 7.33, "rev-vdW-DF2": 6.41, "optB88-vdW": 6.46}, "log10_rate_constant_per_second": {"r²SCAN+rVV10": [-69.8, -53.1, -41.8, -33.6], "rev-vdW-DF2": [-58.9, -44.2, -34.3, -27.2], "optB88-vdW": [-59.5, -44.7, -34.8, -27.6], "spread": [10.9, 8.9, 7.5, 6.4]}}, "log10_share_of_sites_taken_if_it_did_not_react": {"r²SCAN+rVV10": [0.0, 0.0, 0.0, 0.0], "rev-vdW-DF2": [0.0, 0.0, 0.0, 0.0], "optB88-vdW": [0.0, 0.0, 0.0, 0.0], "spread": [0.0, 0.0, 0.0, 0.0]}}, "reactions": [{"equation": "RuO₄ → RuO₃* + O*", "note": "By r²SCAN+rVV10 at 150 °C its product mostly falls back, so its rate rests on the assumed further step, and would be higher if that is quicker, as when its parts move apart on the metal or one of them desorbs.", "vibrations": "calculated", "over_its_transition_state_from_the_bound_molecule": {"log10_prefactor_per_second_at_250_C": 13.1, "arrhenius_activation_energy_eV_at_250_C": {"r²SCAN+rVV10": 0.24, "rev-vdW-DF2": 0.27, "optB88-vdW": 0.26}, "log10_rate_constant_per_second": {"r²SCAN+rVV10": [10.3, 10.8, 11.2, 11.4], "rev-vdW-DF2": [9.9, 10.5, 10.9, 11.2], "optB88-vdW": [10.0, 10.6, 11.0, 11.3], "spread": [0.4, 0.3, 0.3, 0.2]}}, "log10_reverse_rate_constant_per_second": {"r²SCAN+rVV10": [9.4, 10.1, 10.5, 10.9], "rev-vdW-DF2": [10.2, 10.7, 11.1, 11.3], "optB88-vdW": [10.5, 10.9, 11.2, 11.5], "spread": [1.1, 0.8, 0.7, 0.6]}, "log10_rate_of_first_reaching_its_product_per_site_per_second": {"r²SCAN+rVV10": [4.3, 4.3, 4.2, 4.2], "rev-vdW-DF2": [4.3, 4.3, 4.2, 4.2], "optB88-vdW": [4.3, 4.3, 4.2, 4.2], "spread": [0.0, 0.0, 0.0, 0.0]}, "log10_rate_per_site_per_second": {"r²SCAN+rVV10": [0.8, 0.7, 0.6, 0.6], "rev-vdW-DF2": [-0.3, -0.2, -0.1, -0.1], "optB88-vdW": [-0.5, -0.4, -0.3, -0.2], "spread": [1.3, 1.1, 0.9, 0.8]}}]}, "run_times": ["placing of the adsorbate's starts, by geometry alone: 3 s on 4 vCPUs (AMD EPYC).", "relaxations with a learned potential, and not DFT, 2 runs (77 atoms): 1 to 40 s each on one shared H100.", "anneals by molecular dynamics, and relaxations with a learned potential, and not DFT, 2 runs (77 atoms): 27 to 43 s each on one shared H100.", "search for poses with the learned potential PET-MAD-S 1.6.0 and D3 (77 atoms): 938 s on 16 vCPUs (AMD EPYC).", "r²SCAN+rVV10 relaxation, with the learned potential PET-MAD choosing the steps, 9 runs (72 to 77 atoms): 110 to 1,524 s each on 16 vCPUs (AMD EPYC, Intel Xeon).", "r²SCAN+rVV10 single point, with a search for lower electronic states, 7 runs (72 to 77 atoms): 644 to 2,516 s each on 16 vCPUs (AMD EPYC, Intel Xeon).", "r²SCAN+rVV10 relaxation of a molecule in the DFT code, with the learned potential PET-MAD choosing the steps (5 atoms): 27 s on 8 vCPUs (AMD EPYC).", "r²SCAN+rVV10 single point of a molecule in the DFT code, with a search for lower electronic states (5 atoms): 35 s on 8 vCPUs (AMD EPYC).", "search for the step's paths with the learned potential PET-MAD and D3(BJ) (77 atoms): 3,354 s on 16 vCPUs (AMD EPYC).", "r²SCAN+rVV10 search for saddles and their ends in the DFT code, with the learned potential PET-MAD choosing the steps, 2 runs (77 atoms): 20,952 to 41,341 s each on 32 vCPUs (AMD EPYC, Intel Xeon).", "r²SCAN+rVV10 single point, with a search for lower electronic states, 4 runs (77 atoms): 357 to 626 s each on 32 vCPUs (AMD EPYC, Intel Xeon).", "r²SCAN+rVV10 relaxation, with the learned potential PET-MAD choosing the steps (77 atoms): 488 s on 32 vCPUs (AMD EPYC).", "rev-vdW-DF2 single point of a molecule in the DFT code, with a search for lower electronic states (5 atoms): 14 s on 8 vCPUs (AMD EPYC).", "optB88-vdW single point of a molecule in the DFT code, with a search for lower electronic states (5 atoms): 13 s on 8 vCPUs (AMD EPYC).", "RPBE single point of a molecule in the DFT code, with a search for lower electronic states (5 atoms): 11 s on 8 vCPUs (AMD EPYC).", "rev-vdW-DF2 single point, with a search for lower electronic states, 2 runs (72 to 77 atoms): 480 to 852 s each on 16 vCPUs (Intel Xeon).", "optB88-vdW single point, with a search for lower electronic states, 2 runs (72 to 77 atoms): 294 to 1,136 s each on 16 vCPUs (AMD EPYC, Intel Xeon).", "RPBE single point, with a search for lower electronic states, 2 runs (72 to 77 atoms): 885 to 1,039 s each on 16 vCPUs (Intel Xeon).", "rev-vdW-DF2 single points on 3 structures in the DFT code, with a search for lower electronic states (77 atoms): 940 s on 32 vCPUs (AMD EPYC).", "optB88-vdW single points on 3 structures in the DFT code, with a search for lower electronic states (77 atoms): 3,289 s on 32 vCPUs (Intel Xeon).", "RPBE single points on 3 structures in the DFT code, with a search for lower electronic states (77 atoms): 1,298 s on 32 vCPUs (Intel Xeon).", "r²SCAN+rVV10 force constants by finite differences in the DFT code (77 atoms): 2,626 s on 16 vCPUs (Intel Xeon).", "r²SCAN+rVV10 force constants by finite differences in the DFT code (5 atoms): 96 s on 8 vCPUs (AMD EPYC).", "r²SCAN+rVV10 force constants by finite differences in the DFT code, 2 runs (77 atoms): 4,548 to 6,334 s each on 32 vCPUs (Intel Xeon)."]}